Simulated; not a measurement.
{"formula": "BaAl2Te2Se2", "space_group": "Cccm", "property": "spin–orbit splittings at the band edges", "method": {"name": "r²SCAN with spin–orbit coupling", "program": "dft", "known_error": "In our tests on 11 semiconductors with no atom heavier than tellurium, r²SCAN's split-off energies were typically 5% under the measured ones (in Carrier and Wei, arXiv:cond-mat/0403409), while its gaps are usually too narrow, and its spin splittings have had only one test against measurement (Sakano et al., arXiv:1205.3005)."}, "notes": ["The bands, and so the gap, were made self-consistent with spin–orbit coupling, with no atom moved.", "The crystal has an inversion, which with time reversal keeps every level twofold, so no band's spins are split.", "Coordinates of k are in the reciprocal axes of the conventional cell.", "The remaining notes are on the crystal's structure and ground state.", "The gap in r²SCAN+rVV10 is typically 20 to 30% too narrow, by our tests."], "values": {"r²SCAN_gap_without_the_coupling_eV": 2.51, "r²SCAN_gap_with_the_coupling_eV": 2.41, "valence_top_at": "Γ", "conduction_bottom_at": "zone-boundary point k = (0, 1, 0)", "valence_spin_splitting_meV": 0, "valence_spin_splitting_coefficient_α_eV_Å": 0, "conduction_spin_splitting_meV": 0, "conduction_spin_splitting_coefficient_α_eV_Å": 0}, "structure": {"cell": {"a": 6.497, "b": 11.754, "c": 11.789}, "sites": [["Ba", "4a", 0, 0, 0.25], ["Al", "8l", 0.0164, 0.2536, 0], ["Te", "8l", 0.2481, 0.9182, 0], ["Se", "8k", 0.25, 0.25, 0.1581]], "relaxed_in": "r²SCAN+rVV10", "starting_structure": "a calculated one, made by putting other elements into a structure from the Materials Project or the Crystallography Open Database and relaxing it with the learned potential PET-OMat"}, "ground_state": {"method": "r²SCAN+rVV10", "program": "dft", "energy_above_hull_meV_per_atom": 25, "magnetic_order": "none"}, "notes_on_the_results": {"notes": ["Without the coupling, neither edge is a threefold level that lies clear of the other bands, so no split-off energy is given."]}, "run_times": {"this_property": ["r²SCAN single point, 2 runs (14 atoms): 10 s (24 k-points) and 18 s (108 k-points) on 4 vCPUs (AMD EPYC).", "r²SCAN single point with band energies (14 atoms, 24 k-points, bands at 51 k-points): 14 s on 16 vCPUs (AMD EPYC).", "r²SCAN single point with band energies, 2 runs (14 atoms, 24 k-points): 13 s (bands at 8 k-points) and 17 s (bands at 17 k-points) on 4 vCPUs (AMD EPYC).", "r²SCAN+SOC single point with band energies (14 atoms, 24 k-points, with a search for the band edges over many further k-points): 23 s on 16 vCPUs (AMD EPYC).", "Together these used 14 vCPU-minutes."]}}